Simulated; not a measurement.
{"formula": "Cu3NiBr8", "space_group": "C2/m", "property": "relaxed structure and formation energy", "method": {"name": "r²SCAN+U+rVV10 (U = 3 eV on Cu and 2.4 eV on Ni)", "program": "dft", "known_error": "On oxides, oxysalts and halides of mono- and divalent Cu in our tests, each left out of the fit of its elements' energies, it missed measured formation enthalpies by 0.02 eV per atom on average. Its competing phases and elements may have used any of our builds. Put on one zero, their energies agreed within 0.13 meV per atom in nine of ten, but about one magnetic run in fifty ended in another state."}, "notes": ["A learned potential took the relaxation's first steps, and DFT finished it. No distortion of lower symmetry was looked for, except any that an order of spins or orbitals brings, so the crystal may be unstable against one.", "The hull is built from a list of measured and predicted phases of these elements, in the same method. Most of those were relaxed by a learned potential and then loosely by DFT, which in a few left the potential's cell as it was.", "The energies of the metals with a U, and of O₂, F₂ and Cl₂, each have a shift that is fitted to measured formation enthalpies.", "A label such as Cu1 counts that element's sites, in the structure's order.", "The formation energy is relative to Cu's fitted energy, Ni's fitted energy and solid Br₂.", "Our list of phases has no other structure of this formula, so none was compared.", "Its gap is called direct or indirect in the zone of the magnetic cell, which is twice as large as the crystal's primitive cell and folds its bands.", "In our tests on five chlorides and bromides, the gap in r²SCAN with a U was up to 1.5 eV too narrow.", "r²SCAN+U+rVV10 can choose the wrong magnetic order, or give one to a crystal that really has none.", "Where Cu is beyond divalent, the gap and the moments can be false: r²SCAN with a U gave both to LaCuO₃, whose films are paramagnetic metals (Wang et al., arXiv:2504.07369, 2025)."], "caution": "Some of these results are doubtful; see the notes after them.", "structure": {"cell": {"a": 13.582, "b": 7.053, "c": 7.185, "beta": 122.08}, "sites": [["Cu", "2a", 0, 0, 0], ["Cu", "4e", 0.25, 0.25, 0], ["Ni", "2b", 0, 0.5, 0], ["Br", "4i", 0.2583, 0, 0.2397], ["Br", "4i", 0.2652, 0, 0.7759], ["Br", "8j", 0.005, 0.2437, 0.2445]], "relaxed_in": "r²SCAN+U+rVV10 (U = 3 eV on Cu and 2.4 eV on Ni)", "before_relaxation": {"source": "a calculated one from the Alexandria database", "space_group": "C2/m", "cell": {"a": 14.27, "b": 7.086, "c": 7.494, "beta": 118.33}, "sites": [["Cu", "2a", 0, 0, 0], ["Cu", "4e", 0.25, 0.25, 0], ["Ni", "2b", 0, 0.5, 0], ["Br", "4i", 0.2509, 0, 0.2221], ["Br", "4i", 0.286, 0, 0.8039], ["Br", "8j", 0.0003, 0.2461, 0.2275]]}}, "values": {"formation_energy_eV_per_atom": -0.49, "energy_above_hull_meV_per_atom": 15, "band_gap_eV": 0.62, "gap_is_direct": true, "least_direct_gap_eV": 0.62, "density_g_per_cm3": 5.06, "volume_Å3_per_atom": 24.3, "magnetic_order": "antiferromagnetic", "kind_of_order_is_decided_in_this_method": true, "net_moment_μB_per_formula_unit": 0.0, "dimensions_of_bonding": 2, "is_polar": false, "nearest_neighbours_Å": {"Cu–Br": 2.43, "Ni–Br": 2.5}, "neighbours": {"Cu1": "6 Br (4 at 2.43 and 2 at 2.98 Å) [CuBr₆ octahedron, uneven bonds]", "Cu2": "6 Br (2 at 2.43, 2 at 2.47 and 2 at 2.94 Å) [CuBr₆ octahedron, uneven bonds, angles 85 to 95°]", "Ni": "6 Br (4 at 2.50 and 2 at 2.70 Å) [NiBr₆ octahedron]", "Br1": "3 Cu (2 at 2.43 and 1 at 2.98 Å, the nearest two 93° apart)", "Br2": "2 Cu at 2.47 Å and 1 Ni at 2.70 Å", "Br3": "2 Cu at 2.43 and 2.94 Å and 1 Ni at 2.50 Å"}, "shortest_distances_of_other_pairs_Å": {"Cu–Cu": 3.53, "Cu–Ni": 3.53}, "lowest_mixture_of_other_formulas": [{"formula": "CuBr2", "space_group": "C2/m", "share_of_atoms": 0.75, "formation_energy_eV_per_atom": -0.451, "structure_is_from": "the Materials Project"}, {"formula": "NiBr2", "space_group": "R-3m", "share_of_atoms": 0.25, "formation_energy_eV_per_atom": -0.666, "structure_is_from": "the Materials Project"}], "energy_above_that_mixture_meV_per_atom": 15}, "notes_on_the_results": {"notes": ["Through its 6 Br, each Cu shares edges with 4 Cu and 2 Ni. Through its 6 Br, Ni shares edges with 6 Cu.", "The strongest bonds, judged by their lengths, form layers, and the shortest contact between those is Br–Br at 3.74 Å.", "In its magnetic order, a distortion shifts atoms by up to 0.01 Å, which is averaged out in the structure that is given. Before that averaging, Cu2 has 6 Br (4 at 2.42 to 2.47 and 2 at 2.93 to 2.95 Å).", "Occupations of the d shells' natural orbitals, out of 1 for each spin, with U = 3 eV on Cu and 2.4 eV on Ni: Cu1, majority 1.00 × 3, 0.99 × 2 and minority 1.00 × 3, 0.99, 0.57; Cu2, majority 1.00 × 4, 0.99 and minority 1.00 × 3, 0.99, 0.56; Ni, majority 1.00 × 5 and minority 1.00 × 3, 0.25, 0.15.", "The electrons with a U may settle in several states, and this is the lowest that a search found in this cell."]}, "run_times": {"relaxation_and_ground_state": ["The learned potential PET-OMat, first guess at the structure, which DFT may not use (12 atoms): 8 s on 4 vCPUs (Intel Xeon).", "r²SCAN+U+rVV10 single point, 7 runs (12 atoms): from 12 s (48 k-points, light settings) to 28 s (48 k-points, spin-polarised, light settings) on 4 vCPUs, summing to 2.4 min.", "r²SCAN+U+rVV10 single point, 20 runs (spin-polarised): from 9 s (12 atoms, 4×4×4 k-mesh, light settings) to 36 s (24 atoms, 24 k-points, light settings) on 16 vCPUs, summing to 6.5 min.", "r²SCAN+U+rVV10 search for the lowest filling of the orbitals, 2 runs (spin-polarised, light settings): 59 s (24 atoms, 4 k-points) and 2.6 min (12 atoms, 8 k-points) on 4 vCPUs (Intel Xeon).", "r²SCAN+U+rVV10 relaxation, 5 runs (spin-polarised): from 13 s (12 atoms, 72 k-points, 2 steps) to 67 s (24 atoms, 64 k-points, 2 steps) on 16 vCPUs (Intel Xeon), summing to 3.2 min.", "r²SCAN+U+rVV10 single point with band energies, 3 runs (24 atoms, 64 k-points, spin-polarised): from 73 s (bands at 45 k-points) to 3.1 min (bands at 55 k-points) on 16 vCPUs (Intel Xeon), summing to 7.3 min.", "Together these used 5.0 vCPU-hours."]}}